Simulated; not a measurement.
{"formula": "Zr2Ta3Ir", "space_group": "P6_3/mmc", "property": "electric field gradients and quadrupole couplings", "method": {"name": "r²SCAN", "program": "dft", "known_error": "These runs use's own PAW data, which differ from the ground state's."}, "notes": ["The gradients are for atoms at rest. Vzz is the tensor's principal value of largest size. A coupling is the size of eQVzz/h, for the isotope's tabulated quadrupole moment Q (Stone, IAEA, INDC(NDS)-0833, 2021).", "Spin–orbit coupling is left out, which can move the gradients at and beside Ta and Ir. In our tests it moved some heavy elements' by next to nothing, and Bi's in Bi₂Se₃ by over half."], "caution": "Some of these results are doubtful; see the notes after them.", "structure": {"cell": {"a": 5.564, "c": 8.651}, "sites": [["Zr", "4f", "1/3", "2/3", 0.0587], ["Ta", "6h", 0.8315, 0.663, 0.25], ["Ir", "2a", 0, 0, 0]], "relaxed_in": "r²SCAN", "starting_structure": "a guess, made by putting other elements into another crystal's structure, and relaxing or resizing it with learned potentials"}, "values": {"sites": {"Zr": {"Vzz_1e21_V_per_m2": -4.88, "asymmetry": 0.0, "isotope": "91Zr", "quadrupole_coupling_size_MHz": 20.8, "highest_NQR_line_MHz": 6.24}, "Ta": {"Vzz_1e21_V_per_m2": 9.71, "asymmetry": 0.71, "isotope": "181Ta", "quadrupole_coupling_size_MHz": 744, "highest_NQR_line_MHz": 151}, "Ir": {"Vzz_1e21_V_per_m2": -7.36, "asymmetry": 0.0, "Vzz_axis": "along c", "isotope": "191Ir", "quadrupole_coupling_size_MHz": 145, "highest_NQR_line_MHz": 72.6}}}, "ground_state": {"method": "r²SCAN", "program": "dft", "energy_above_hull_meV_per_atom": 0, "magnetic_order": "none"}, "notes_on_the_results": {"notes": ["By Löwdin's projections in the DFT code, Ir's d orbitals hold 7.84 electrons, and dxy + dx²−y² − (dxz + dyz)/2 − dz² is 0.00, with z along the axis of Vzz. These counts move charge from anions to cations, so they compare only between sites with like neighbours, and to about 0.03 electron. A positive imbalance makes Vzz more positive, but uneven p orbitals, which aren't counted, often outweigh it.", "The gradient at Ir is less sure than the known error says.", "At Zr and Ta, a coarser mesh of k-points may change the gradient by up to a quarter, or by 0.04 × 10²¹ V/m² where it is small."]}, "run_times": {"this_property": ["r²SCAN single point with electric field gradients (12 atoms, 1,152 k-points): 1.7 min on 4 vCPUs (Intel Xeon).", "r²SCAN single point with electric field gradients on a coarser k-mesh as a check (12 atoms, 486 k-points): 30 s on 4 vCPUs (Intel Xeon).", "r²SCAN single point (12 atoms, 486 k-points): 25 s on 4 vCPUs (AMD EPYC).", "Together these used 10 vCPU-minutes."]}}